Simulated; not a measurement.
{"formula": "KGaTi2O6", "space_group": "C2/c", "property": "relaxed structure and formation energy", "method": {"name": "r²SCAN", "program": "dft", "known_error": "On oxides and halides in our tests, it missed measured formation enthalpies by 0.07 eV per atom and volumes by 1% on average. Its competing phases and elements may have used any of our builds. Put on one zero, their energies agreed within 0.13 meV per atom in nine of ten, but about one magnetic run in fifty ended in another state."}, "notes": ["A learned potential took the relaxation's first steps, and DFT finished it. No distortion of lower symmetry was looked for, except any that an order of spins or orbitals brings, so the crystal may be unstable against one.", "The hull is built from a list of measured and predicted phases of these elements, in the same method. Most of those were relaxed by a learned potential and then loosely by DFT, which in a few left the potential's cell as it was.", "In our tests the cohesive energies of 22 transition metals missed by 0.4 eV per atom on average, and a compound carries its elements' errors in proportion.", "A label such as O1 counts that element's sites, in the structure's order.", "The formation energy is relative to bcc K, α-Ga, ω-Ti (lower in r²SCAN than its usual form) and O₂ molecules.", "Our list of phases has no other structure of this formula, so none was compared.", "In a wide-gap oxide of Ti, V, Nb, Ta, Mo or W, the gap in r²SCAN is typically 0 to 15% below the measured edge of absorption, by our tests."], "structure": {"cell": {"a": 9.213, "b": 11.502, "c": 6.181, "beta": 112.55}, "sites": [["K", "4e", 0, 0.1047, 0.25], ["Ga", "4e", 0, 0.7992, 0.25], ["Ti", "8f", 0.1433, 0.421, 0.1577], ["O", "8f", 0.0782, 0.2823, 0.0231], ["O", "8f", 0.1195, 0.4608, 0.4444], ["O", "8f", 0.1461, 0.0987, 0.7217]], "relaxed_in": "r²SCAN", "before_relaxation": {"source": "a calculated one from the Alexandria database", "space_group": "C2/c", "cell": {"a": 9.342, "b": 11.668, "c": 6.241, "beta": 112.39}, "sites": [["K", "4e", 0, 0.1046, 0.25], ["Ga", "4e", 0, 0.7971, 0.25], ["Ti", "8f", 0.1446, 0.421, 0.1569], ["O", "8f", 0.0756, 0.2836, 0.0236], ["O", "8f", 0.1214, 0.4634, 0.4419], ["O", "8f", 0.1464, 0.1006, 0.7241]]}}, "values": {"formation_energy_eV_per_atom": -2.805, "energy_above_hull_meV_per_atom": 56, "cohesive_energy_eV_per_atom": 5.82, "band_gap_eV": 3.95, "gap_is_direct": false, "least_direct_gap_eV": 3.97, "density_g_per_cm3": 3.3, "volume_Å3_per_atom": 15.12, "magnetic_order": "none", "dimensions_of_bonding": 3, "is_polar": false, "nearest_neighbours_Å": {"Ti–O": 1.79, "Ga–O": 1.82, "K–O": 2.7}, "neighbours": {"K": "8 O (6 at 2.70 to 2.74 and 2 at 3.37 Å) and 2 Ga at 3.28 Å [2 more O at 3.98 Å]", "Ga": "4 O (2 at 1.82 and 2 at 1.84 Å) [GaO₄ tetrahedron, angles 101 to 118°]", "Ti": "5 O (4 at 1.79 to 1.92 and 1 at 2.30 Å) [distorted TiO₅ trigonal bipyramid]", "O1": "1 Ti at 1.79 Å, 1 Ga at 1.82 Å (Ti–O–Ga 146°) and 1 K at 2.73 Å", "O2": "3 Ti (1 at 1.85, 1 at 1.92 and 1 at 2.30 Å, the nearest two 144° apart) and 1 K at 3.37 Å", "O3": "1 Ti at 1.81 Å, 1 Ga at 1.84 Å (Ti–O–Ga 138°) and 2 K at 2.70 and 2.74 Å"}, "shortest_distances_of_other_pairs_Å": {"Ti–Ti": 3.18, "Ga–Ti": 3.41, "K–Ti": 3.76, "K–K": 3.92}, "lowest_mixture_of_other_formulas": [{"formula": "K2Ti6O13", "space_group": "C2/m", "share_of_atoms": 0.7, "formation_energy_eV_per_atom": -3.199, "structure_is_from": "the Materials Project"}, {"formula": "KGa11O17", "space_group": "P6_3/mmc", "share_of_atoms": 0.193, "formation_energy_eV_per_atom": -2.089, "structure_is_by_analogy": true}, {"formula": "KGaO2", "space_group": "Pbca", "share_of_atoms": 0.107, "formation_energy_eV_per_atom": -2.046, "structure_is_from": "the Materials Project"}], "energy_above_that_mixture_meV_per_atom": 56}, "notes_on_the_results": {"notes": ["Through its 4 O, Ga shares corners with 4 Ti. Through its 5 O, Ti shares edges with 2 Ti, and corners with 2 Ga and 2 Ti (Ti–O–Ti 144°). That count leaves out K.", "No moments survive from a start with parallel spins.", "The band gap is indirect, from a point near k = (0, 1, 0.28) to a point near k = (0.04, 1, 0.05). At their nearest, the two edges' k-points lie 0.24 Å⁻¹ apart. The least direct gap lies at a point near k = (0, 0.67, 0). Here k is in the reciprocal axes of the conventional cell."]}, "run_times": {"relaxation_and_ground_state": ["The learned potential PET-MAD, first guess at the structure, which DFT may not use (20 atoms): 20 s on 4 vCPUs (AMD EPYC).", "r²SCAN single point (20 atoms, 36 k-points, spin-polarised): 20 s on 4 vCPUs (Intel Xeon).", "r²SCAN single point (20 atoms, 150 k-points): 10 s on 16 vCPUs (AMD EPYC).", "r²SCAN relaxation (20 atoms, 36 k-points, 6 steps): 11 s on 16 vCPUs (Intel Xeon).", "r²SCAN single point with band energies, 2 runs (20 atoms, 36 k-points): 9 s (bands at 26 k-points) and 17 s (bands at 89 k-points) on 16 vCPUs (Intel Xeon).", "Together these used 15 vCPU-minutes."]}}